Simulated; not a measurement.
{"formula": "CrPd2Au6", "space_group": "C2/m", "property": "relaxed structure and formation energy", "method": {"name": "r²SCAN", "program": "dft", "known_error": "On magnetic metals in our tests, it missed measured formation enthalpies by 0.08 eV per atom and volumes by 2% on average. Its competing phases and elements may have used any of our builds. Put on one zero, their energies agreed within 0.13 meV per atom in nine of ten, but about one magnetic run in fifty ended in another state."}, "notes": ["A learned potential took the relaxation's first steps, and DFT finished it. No distortion of lower symmetry was looked for, except any that an order of spins or orbitals brings, so the crystal may be unstable against one.", "The values with spin–orbit coupling rest on a further run, with no atom moved and the spins started along c. All the others leave it out.", "The hull is built from a list of measured and predicted phases of these elements, in the same method. Most of those were relaxed by a learned potential and then loosely by DFT, which in a few left the potential's cell as it was.", "In our tests the cohesive energies of 22 transition metals missed by 0.4 eV per atom on average, and a compound carries its elements' errors in proportion.", "The states at the Fermi level are averaged over about 0.1 eV.", "A label such as Au1 counts that element's sites, in the structure's order.", "The formation energy is relative to antiferromagnetic bcc Cr, fcc Pd (ferromagnetic in r²SCAN, unlike the real metal; the moments lower that metal by about 10 meV per Pd atom) and fcc Au.", "Our list of phases has no other structure of this formula, so none was compared.", "r²SCAN puts the magnetic metals Cr, Fe and Co too low in energy beside many of their compounds, so one that has been made can seem unstable, most of all where that element is among its competing phases. In our tests, the formation energies of CoSb, Co₂P, Zr₂Co, HfCo₂, FeGe, FeSi and Cr₃Si lay about 0.1 to 0.2 eV per atom above measured ones, but those of Pt's alloys with Cr or Fe (CrPt₃, FePt, FePt₃ and Fe₃Pt) lay about as far below.", "A non-collinear magnetic order, of which none was calculated, may be lower.", "r²SCAN can give a metal moments that are too large, or that the real one lacks, and can choose the wrong order."], "structure": {"cell": {"a": 9.018, "b": 4.068, "c": 8.579, "beta": 108.02}, "sites": [["Cr", "2a", 0, 0, 0], ["Pd", "4i", 0.3368, 0, 0.7815], ["Au", "4i", 0.002, 0, 0.674], ["Au", "4i", 0.332, 0, 0.1071], ["Au", "4i", 0.3328, 0, 0.4448]], "relaxed_in": "r²SCAN", "before_relaxation": {"source": "a calculated one from the Alexandria database", "space_group": "C2/m", "cell": {"a": 9.136, "b": 4.105, "c": 8.643, "beta": 108.38}, "sites": [["Cr", "2a", 0, 0, 0], ["Pd", "4i", 0.3384, 0, 0.7839], ["Au", "4i", 0.002, 0, 0.6742], ["Au", "4i", 0.3319, 0, 0.1085], ["Au", "4i", 0.3326, 0, 0.4451]]}}, "values": {"formation_energy_eV_per_atom": -0.113, "energy_above_hull_meV_per_atom": 0, "cohesive_energy_eV_per_atom": 3.69, "band_gap_eV": 0.0, "states_at_fermi_level_per_eV_per_atom": 0.34, "unenhanced_sommerfeld_coefficient_mJ_per_K2_per_mol_of_atoms": 0.81, "density_g_per_cm3": 16.05, "volume_Å3_per_atom": 16.63, "magnetic_order": "antiferromagnetic", "kind_of_order_is_decided_in_this_method": true, "net_moment_μB_per_formula_unit": 0.0, "formation_energy_with_spin_orbit_eV_per_atom": -0.12, "band_gap_with_spin_orbit_eV": 0.0, "states_at_fermi_level_with_spin_orbit_per_eV_per_atom": 0.35, "dimensions_of_bonding": 3, "is_polar": false, "nearest_neighbours_Å": {"Cr–Au": 2.8, "Pd–Au": 2.81, "Au–Au": 2.83}, "neighbours": {"Cr": "8 Au (2 at 2.80 and 6 at 2.85 Å) and 4 Pd at 2.85 Å [cuboctahedron]", "Pd": "10 Au at 2.81 to 2.90 Å and 2 Cr at 2.85 Å [cuboctahedron]", "Au1": "1 Cr at 2.80 Å, 3 Pd (2 at 2.84 and 1 at 2.87 Å) and 8 Au at 2.86 to 2.97 Å [cuboctahedron]", "Au2": "4 Pd (1 at 2.81, 1 at 2.84 and 2 at 2.88 Å), 5 Au (2 at 2.83, 2 at 2.86 and 1 at 2.89 Å) and 3 Cr at 2.85 Å [cuboctahedron]", "Au3": "9 Au at 2.85 to 2.91 Å and 3 Pd (1 at 2.88 and 2 at 2.90 Å) [cuboctahedron]"}, "shortest_distances_of_other_pairs_Å": {"Pd–Pd": 3.99}, "lowest_mixture_of_other_formulas": [{"formula": "Pd3Au8", "space_group": "C2/m", "share_of_atoms": 0.764, "formation_energy_eV_per_atom": -0.099, "structure_is_from": "Alexandria"}, {"formula": "CrAu", "space_group": "P4/mmm", "share_of_atoms": 0.208, "formation_energy_eV_per_atom": -0.147, "structure_is_by_analogy": true}, {"formula": "CrPd2Au", "space_group": "P4/mmm", "share_of_atoms": 0.028, "formation_energy_eV_per_atom": -0.19, "structure_is_from": "Alexandria"}], "energy_above_that_mixture_meV_per_atom": -1}, "run_times": {"relaxation_and_ground_state": ["The learned potential PET-OMat, first guess at the structure, which DFT may not use (9 atoms): 7 s on 4 vCPUs (AMD EPYC).", "r²SCAN single point (9 atoms, 72 k-points, spin-polarised): 16 s on 4 vCPUs (AMD EPYC).", "r²SCAN single point, 10 runs (spin-polarised): from 9 s (9 atoms, 320 k-points, light settings) to 34 s (18 atoms, 192 k-points, light settings) on 16 vCPUs (AMD EPYC), summing to 3.4 min.", "r²SCAN relaxation, 3 runs (spin-polarised, 4 steps): from 15 s (9 atoms, 240 k-points) to 64 s (18 atoms, 300 k-points) on 16 vCPUs (AMD EPYC), summing to 1.9 min.", "r²SCAN single point with band energies (18 atoms, 300 k-points, bands at 227 k-points, spin-polarised): 83 s on 16 vCPUs (AMD EPYC).", "r²SCAN single point with density of states (18 atoms, 72 k-points, 576-point k-mesh for the density of states, spin-polarised): 37 s on 16 vCPUs (AMD EPYC).", "r²SCAN+SOC single point with density of states (18 atoms, 72 k-points, 576-point k-mesh for the density of states): 2.5 min on 16 vCPUs (AMD EPYC).", "Together these used 2.6 vCPU-hours."]}}